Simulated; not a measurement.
{"formula": "TmOI", "space_group": "P4/nmm", "property": "point defect", "of": {"defect": "N on O's site"}, "method": {"name": "r²SCAN+rVV10 supercell at one k-point, searched from several starting structures in PBEsol, relaxed in VASP, given its energies by single points in our DFT code, corrected for its size, and set against HSE06's band edges", "program": "VASP 6.6.1 for the supercells' structures, with our DFT code for their energies, our DFT code for the band edges and the permittivity, and pydefect 0.10.1 for the correction", "known_error": "Twenty-four acceptors' levels were 0.26 eV from measured ones on average, and mostly too deep, and localised holes were up to 0.8 eV too deep; formation energies were 0.5 eV off for Schottky and Frenkel pairs, nearly all in halides, and a like calculation of neutral oxygen vacancies was 0.8 eV off. All those tests but the oxygen vacancies' had VASP's energies for the supercells, and not our DFT code's. The cells weren't relaxed again in our DFT code, which would usually change the energies only slightly."}, "notes": ["Charges from +1 to −1 were calculated, in a supercell of 48 atoms whose images lie 10.9 Å apart. There, at one mean-value k-point, away from Γ, VASP relaxed eight defect structures with PBEsol, and then, with r²SCAN+rVV10, the best at each charge that the defect held. A relaxation stops, often at its first step in the second functional, once it is predicted to gain under 4 meV more in the first or 8 meV in the second, and that gain is counted. One that runs out of steps may have up to 50 meV left. The size correction (after Kumagai and Oba) uses a static permittivity of 5.8 to 15.6 by axis.", "The competing phases have Tm only as trivalent, so a real phase with another valence could raise the defect's least cost.", "The remaining notes are on the crystal's structure and ground state.", "Tm is calculated as trivalent, with its 4f electrons held in the core, so their moment and levels are left out. Its PAW file is pslibrary's, regenerated with an added f projector that was set by agreement with VASP.", "Tm's empty 4f level may really lie below the conduction band, and narrow the gap.", "The gap in r²SCAN+rVV10 is usually too narrow, unless a real 4f level lies inside it.", "With spin–orbit coupling a gap in r²SCAN+rVV10 is usually too narrow, so it needn't be nearer the real one than the gap without.", "The ground state's values with spin–orbit coupling are our DFT code's without it, plus the changes that VASP finds in r²SCAN, since our DFT code can't add it with our PAW files that hold 4f electrons in the core."], "caution": "Some of these results are doubtful; see the notes after them.", "structure": {"origin_choice": 2, "cell": {"a": 3.85, "c": 9.156}, "sites": [["Tm", "2c", 0.25, 0.25, 0.1155], ["O", "2a", 0.75, 0.25, 0], ["I", "2c", 0.25, 0.25, 0.6786]], "relaxed_in": "r²SCAN+rVV10", "starting_structure": "a measured one from the Crystallography Open Database"}, "values": {"host_band_gap_eV": 4.27, "stable_charges": null, "transition_levels": [{"charges": "0/-1", "above_valence_band_eV": null, "below_conduction_band_eV": null}], "formation_energy_with_fermi_level_at_valence_band_top_eV": {"+1": null, "0": 1.83, "-1": 2.67}, "formation_energy_with_fermi_level_in_mid_gap_eV": 0.53, "growth_for_these_energies": {"favours_the_defect": "most", "chemical_potentials_from_elements_at_0_K_eV": {"N": -1.03, "O": -4.81}, "in_equilibrium_with": ["I₂ gas at 1000 K and 1 bar", "solid TmN from the Materials Project"]}, "unpaired_electrons": {"0": 1, "-1": 0}}, "ground_state": {"method": "r²SCAN+rVV10", "program": "our DFT code", "energy_above_hull_meV_per_atom": 0, "magnetic_order_without_4f_moments": "none"}, "notes_on_the_results": {"notes": ["Aligned by the mean electrostatic potential, HSE06's valence-band top lies 0.34 eV below r²SCAN+rVV10's, and its conduction-band bottom 0.23 eV above r²SCAN+rVV10's, whose gap is 3.70 eV with the supercell's settings. These values leave out spin–orbit coupling, which narrows the ground state's gap by 0.22 eV. The 4f electrons of Tm are held in the core, so any band edge, level or trapping that they would bring is left out. Unless it is said below, a deep level stays put while those edges move, so its depth changes by that edge's shift.", "The formation energies and levels are from single points in our DFT code with r²SCAN+rVV10, at the same k-point, on the structures that VASP relaxed: the perfect cell's and the defect's at charges of +1, 0 and −1, and also as the trapped hole distorts it. The elements' energies are our DFT code's too, as the chemical potentials are. The structures, the spins, the orbitals that decide which states count and the relaxation that follows a capture are VASP's. So are r²SCAN's own gap and band edges above, and the energy by which the perfect crystal traps a carrier, which therefore compares only roughly with the energies here. Our DFT code holds the 4f electrons of Tm in the core too, with an f projector that was set by agreement with VASP.", "At the level (0/−1) the hole is localised on a single N (one with 4 Tm neighbours). Its energy is taken from the orbital that it empties, in the distorted cell with that orbital filled, since r²SCAN would spread it out, and moves with the valence-band top from r²SCAN to HSE06. In our tests holes that spread this far over their neighbours came out 0.2 to 0.3 eV too deep in a cell of the usual size. It isn't known whether the defect can turn positive, since no starting structure put a second hole into the first one's distortion.", "At a charge of −1, it has 4 Tm at 2.15 Å, where O had 4 Tm at 2.20 Å. At a charge of 0 the defect has the localised hole. 41% of its orbital is on one N, with 28% in all on three Tm nearby. The N's 4 bonds to Tm, of 2.15 Å, lengthen by 0.08 Å.", "At a charge of +1 it or the atoms near it can rearrange, but the best such structure that was found didn't come out stable: it has 1 I at 2.14 Å and 3 Tm at 2.25 to 2.33 Å, where O had 4 Tm at 2.20 Å (of which 1 Tm is now 2.86 Å away), and lies 0.8 Å off the site.", "The following capture's numbers are only for information, and aren't settled, since the carrier is loosely trapped, and in GaN such a one's emission came out 0.8 eV too low. At a charge of 0 the defect can capture an electron from the conduction-band bottom, which frees 3.44 eV. The atoms then move, by 2.8 amu^½ Å in mass-weighted distance, and give 0.75 eV to phonons, so the emission peaks at 2.69 eV. Of that relaxation, 0.25 eV is the correction for the cell's size, mostly for the ions' polarisation beyond it. The motion and its forces are only those within the cell. By the forces that set off that motion, the phonons' mean energy is 42 meV, and so the Huang–Rhys factor is 18. That makes the band 0.42 eV wide at half its height in the cold, and 0.51 eV at 300 K. The two states' parabolas cross 2.4 eV up, which is the classical barrier to capture without light. Any error in HSE06's gap passes into these energies.", "By this method a hole also traps itself in the perfect crystal, by perhaps 0.25 eV, so no more than the rest of its depth binds it to the defect.", "I₂, N₂ and O₂ are taken as no richer than at 1000 K and 1 bar, and all else is at 0 K. With the Fermi level less than 1.61 eV below the conduction-band bottom its energy is below zero, so it would form until it had pushed the Fermi level back.", "Only the nearest neighbours are listed, so longer bonds may be left out. HSE06 often makes so wide a gap too narrow, by a few tenths of an eV or, in the widest, by over 2 eV, so levels may lie further from one edge or both than is given, and one just inside the true gap may be missed. The edges' error also passes into the formation energies of charged states, and of those with a shallow or localised carrier.", "With two or more holes, this defect may have a lower structure than the search found, since the atoms around it can then bond or move in more ways than were tried. So the values that this is likeliest to change aren't given, and the others are for the structures that were found.", "The remaining notes are on the crystal's structure and ground state.", "Learned potentials relaxed some other structures of this formula and put them higher, and DFT didn't calculate them, so one may still be lower.", "The ground state's band edges weren't searched for again with spin–orbit coupling, so its gap with that may be too wide."]}, "run_times": {"this_property": ["Our DFT code, r²SCAN single point, 2 runs (6 atoms): 8 s (294 k-points) and 10 s (72 k-points) on 4 vCPUs (Intel Xeon).", "Our DFT code, r²SCAN single point with band energies, 3 runs (6 atoms): from 6 s (72 k-points, bands at 13 k-points) to 8 s (72 k-points, bands at 65 k-points) on 4 vCPUs (Intel Xeon), summing to 20 s.", "Our DFT code, HSE06 single point with band energies (6 atoms, 36 k-points, bands at 1 k-point): 10 s on 16 vCPUs (AMD EPYC).", "Our DFT code, r²SCAN DFPT Γ-point phonons, permittivity and Born charges with their ground state (6 atoms, 72 k-points, 480-point k-mesh for the field's response in a reduced basis, 1,536-point k-mesh for the sum of the electric susceptibility): 11 min on 4 vCPUs (Intel Xeon).", "pydefect, finite-size charge corrections, 12 runs: 1 to 3 s each on 4 vCPUs, summing to 23 s.", "Our DFT code, r²SCAN+rVV10 single point, 5 runs (48 atoms, 1 k-point): from 18 s (charged cell) to 31 s (spin-polarised) on 16 vCPUs (Intel Xeon), summing to 1.9 min.", "Our DFT code, r²SCAN+rVV10 single point with band energies, 2 runs (6 atoms, 128 k-points): 7 s (bands at 4 k-points) and 7 s (bands at 18 k-points) on 16 vCPUs (Intel Xeon).", "Its runs, timed or not, include those on the perfect crystal, and any on an element, but not those behind its hull of competing phases."]}}